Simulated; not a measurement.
{"formula": "LaYCo4P4", "space_group": "P4/mmm", "property": "optical response and colour of a metal", "method": {"name": "r²SCAN", "program": "dft", "known_error": "In our tests on 21 metals, its reflectance near 633 nm missed the measured one by 4 percentage points in the median, but by 19 to 28 in copper, TiN and AuAl₂, and in an earlier test by 38 in VN."}, "notes": ["The spectrum is that of independent particles, without local fields or spin–orbit coupling. The free electrons' damping isn't calculated, but taken as 0.1 eV. The transitions between bands are smeared by 0.1 eV, and their lifetimes, which would smooth peaks and dips, are left out.", "A reflectance is a flat surface's at normal incidence, and the colour is that of its mirror reflection in daylight. They and ε are means over polarisations. The film is free-standing and has that mean ε, and the sunlight is AM1.5G. The sphere is far smaller than the wavelength, and a value for a range is a mean over photon energy.", "These are the figures of the magnetic order that is given, and can change much with that order. The plasma energy and colour can be far off if the moments are false. r²SCAN misplaces the f levels of La, so the transitions from or to them are unreliable.", "The lowest plasmon is taken as the first energy at which ε₁ rises through zero with an ε₂ under 2, or under 5 if that zero is sharp. The strongest peak of energy loss can lie far higher. Over 8 eV ε₁ often grazes zero, so the plasmon can be many eV wide, and another zero could have counted. Its energy hasn't been tested against measurement.", "The remaining notes are on the crystal's structure and ground state.", "r²SCAN can give a metal moments that are too large, or that the real one lacks, and can choose the wrong order."], "caution": "The crystal's structure or ground state is in some doubt; see the notes after the results.", "structure": {"cell": {"a": 3.838, "c": 10.072}, "sites": [["La", "1a", 0, 0, 0], ["Y", "1d", 0.5, 0.5, 0.5], ["Co", "4i", 0, 0.5, 0.2694], ["P", "2g", 0, 0, 0.3788], ["P", "2h", 0.5, 0.5, 0.159]], "relaxed_in": "r²SCAN", "starting_structure": "a guess, made by putting other elements into another crystal's structure, and relaxing or resizing it with learned potentials"}, "values": {"unscreened_plasma_energy_of_free_electrons_eV": 3.93, "polarisation_of_plasmon_and_onset": "none, as they are those of the mean ε", "lowest_plasmon_eV": 17.87, "interband_onset_eV": null, "reflectance_percent": {"450 nm": 40, "550 nm": 43, "633 nm": 46, "650 nm": 46}, "permittivity_at_633_nm": {"ε1": 2.4, "ε2": 14}, "interband_ε2": {"0.5 eV": 53, "0.75 eV": 32, "1 eV": 21, "1.25 eV": 16, "1.5 eV": 15, "2 eV": 13, "3 eV": 9.9, "5 eV": 9.6}, "colour_CIELAB": {"L*": 72, "a*": 1, "b*": 4, "C*": 4}, "sunlight_absorbed_by_an_opaque_piece_percent": 48, "daylight_through_a_10_nm_film_percent": 33, "width_of_hyperbolic_range_eV": 0.0, "absorption_of_a_small_sphere_in_water_um2_per_um3": {"400 to 700 nm": 18, "700 to 1350 nm": 7.7}, "mean_interband_ε2_from_800_to_2500_nm": 25}, "ground_state": {"method": "r²SCAN", "program": "dft", "energy_above_hull_meV_per_atom": 0, "magnetic_order": "ferromagnetic", "kind_of_order_is_decided_in_this_method": false}, "notes_on_the_results": {"notes": ["The free electrons' plasma energy is 3.93 eV (3.9 across c and 4.0 along c). The mean ε₁ first rises through zero at 1.51 eV, but with an ε₂ of 16 that is too damped to count as a plasmon. The lowest zero that is sharp, or has little loss, is the plasmon at 17.87 eV.", "Up to 8 eV, the mean ε₂ of the transitions between bands has a local peak of 9.6 at 5.1 eV. It is already over 1 at 0.3 eV, the lowest energy that is looked at, so no onset is given. A clear window, in which it stays under 1 just above the plasmon, is looked for only where the plasmon lies under 5 eV.", "At 633 nm, by axis, ε is 4.3 + 16i across c and −1.5 + 9.6i along c.", "The absorption of a small sphere of it in water has no strong, clear peak between 0.5 and 5 eV, but rises to 39 μm² per μm³ by 5 eV. The sphere's plasmon needs ε₁ near −3.5 and a small ε₂.", "From 1.20 eV to 2.17 eV, ε₁ is negative for one polarisation and positive for another, and that is the widest of several such stretches. But to count as hyperbolic it has to be larger in size than ε₂ in both, and no such range is 0.05 eV wide. Within that stretch it comes nearest at 1.44 eV, where ε is 5.3 + 17i across c and −12 + 13i along c.", "The remaining notes are on the crystal's structure and ground state.", "The magnetic order is undecided, since the lowest states are too close to rank with confidence."]}, "run_times": {"this_property": ["r²SCAN single point with independent-particle optics (10 atoms, 648 k-points, 83 empty bands, k·p interpolation between the k-points, spin-polarised): 24 min on 16 vCPUs (AMD EPYC)."]}}